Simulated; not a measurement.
{"formula": "Sr6CaZr(BO3)6", "space_group": "R-3", "property": "refractive index and optical absorption", "method": {"name": "r²SCAN by independent particles, moved to HSE06's gap, without excitons, local fields, phonons or spin–orbit coupling", "program": "dft", "known_error": "In our tests on 54 crystals with direct gaps over 1.2 eV, it missed the refractive index measured below the gap by 3% on average, while Abbe numbers were about a quarter too high, and absorption near the edge was often only half the measured."}, "notes": ["The onsets share the error of HSE06's gap. In our tests on 19 crystals other than halides to which it gave over 6 eV, HSE06 missed the measured gap, mostly an edge of absorption, by 0.65 eV on average, and was usually too narrow.", "The remaining notes are on the crystal's structure and ground state.", "The gap in r²SCAN is typically 20 to 30% too narrow, by our tests."], "structure": {"cell": {"a": 12.3, "c": 9.351}, "sites": [["Sr", "18f", 0.0365, 0.4663, 0.3135], ["Ca", "3a", 0, 0, 0], ["Zr", "3b", 0, 0, 0.5], ["B", "18f", 0.0597, 0.1968, 0.2371], ["O", "18f", 0.0058, 0.2639, 0.1908], ["O", "18f", 0.0355, 0.8673, 0.153], ["O", "18f", 0.045, 0.16, 0.3818]], "relaxed_in": "r²SCAN", "starting_structure": "a calculated one from the Materials Cloud three-dimensional crystals database, as copied in the data set Massive Atomic Diversity"}, "values": {"refractive_index_at_long_wavelengths": 1.72, "electronic_permittivity": 2.95, "refractive_index_at_589_nm": 1.74, "refractive_index_at_589_nm_by_polarisation": {"across c": 1.73, "along c": 1.74}, "birefringence_at_long_wavelengths": 0.011, "birefringence_at_589_nm": 0.011, "abbe_number": 58, "onset_of_direct_absorption_at_1_per_μm_eV": 6.16, "onset_above_band_gap_eV": 0.07, "onset_of_direct_absorption_at_10_per_μm_eV": 6.26, "direct_absorption_at_589_nm_per_μm": 0, "efficiency_of_an_ideal_solar_cell_0.5_μm_thick_by_direct_absorption_percent": 0.0}, "ground_state": {"method": "r²SCAN", "program": "dft", "energy_above_hull_meV_per_atom": 0, "magnetic_order": "none"}, "notes_on_the_results": {"notes": ["Every transition is moved up by 1.21 eV, which makes the least direct gap 6.12 eV, as in HSE06. The band gap in HSE06 is 6.09 eV, and without phonons nothing is absorbed between the two.", "The transition across r²SCAN's least direct gap, at Γ, is forbidden or nearly so: its Kane energy 2|p|²/m is under 0.01 eV. The first transition at that point whose mean Kane energy is 1 eV or more lies 1.14 eV higher.", "The polarisations' onsets lie close together: their spread, from where one reaches 1 per μm to where all do, is 0.02 eV.", "Up to 13 eV, the mean ε₂, smoothed, has peaks of 0.81 at 6.3 eV, 1.6 at 7.7 eV and 4.1 at 10.5 eV."]}, "run_times": {"this_property": ["HSE06 single point with band energies (32 atoms, 3×3×3 k-mesh, bands at 1 k-point): 54 s on 16 vCPUs (AMD EPYC).", "r²SCAN single point with independent-particle optics (32 atoms, 54 k-points, 131 empty bands): 17 min on 4 vCPUs (AMD EPYC).", "r²SCAN single point with independent-particle optics (32 atoms, 54 k-points, 1 k-point for the optics, 98 empty bands): 13 s on 16 vCPUs (Intel Xeon).", "Together these used 86 vCPU-minutes."]}}